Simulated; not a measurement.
{"formula": "ZnWN2", "space_group": "P6_3/mmc", "property": "Seebeck coefficient against doping and temperature", "of": {"carriers": "electrons"}, "method": {"name": "Boltzmann equation at a constant relaxation time, on HSE06's bands with spin–orbit coupling, as our own script fitted them to its levels and r²SCAN's", "program": "The DFT code and BoltzTraP2 26.3.1", "known_error": "In our tests on 16 doped crystals with gaps under 1 eV in r²SCAN, it missed 66 measured coefficients by 20 μV/K in the median, and nine in ten by under 70. Our checks add no k-points between the lines that a note describes, so a value can occasionally be off by several times what they show, above all where many bands cross near an edge, as in a supercell."}, "notes": ["Each mass is that of one parabolic band with as many electrons and the same conductivity or Seebeck coefficient. Those are of the electrons alone, and count the undoped crystal's own among them.", "The values without an axis are for grains of all orientations side by side.", "While one sign of carrier conducts, the coefficient depends on how the relaxation time changes with energy, and not on its length. The second set of values has scattering in proportion to the density of states, which in doped crystals missed measurements by more, nearly always falling short, and sometimes had the wrong sign.", "The highest power factor is sought among the dopings of 10¹⁷ to 10²¹ per cm³ that give the coefficient the carriers' own sign, and leave the Fermi level within 0.5 eV of the gap.", "Doping only moves the Fermi level in the static crystal's bands, which is crude at 10²¹ per cm³. Phonon drag and polarons are left out, and whether the crystal can be so doped or so heated isn't calculated."], "caution": "Some of these results are doubtful; see the notes after them.", "values": {"net_doping_per_cm3": [1e+18, 1e+19, 1e+20, 1e+21], "seebeck_coefficient_microvolt_per_K": {"300 K": [-550, -353, -168, -48], "600 K": [-642, -444, -251, -93], "900 K": [-603, -496, -302, -127]}, "seebeck_coefficient_with_scattering_by_density_of_states_microvolt_per_K": {"300 K": [-504, -308, -128, -24], "600 K": [-590, -393, -202, -52], "900 K": [-333, -439, -249, -82]}, "seebeck_coefficient_by_axis_microvolt_per_K": {"a": {"300 K": [-550, -353, -168, -48], "600 K": [-641, -443, -250, -91], "900 K": [-583, -495, -301, -127]}, "c": {"300 K": [-550, -353, -168, -49], "600 K": [-642, -445, -252, -95], "900 K": [-630, -498, -303, -128]}}, "conductivity_over_relaxation_time_1e18_per_ohm_m_s": {"300 K": [0.06, 0.6, 5.9, 53], "600 K": [0.057, 0.57, 5.7, 52], "900 K": [0.062, 0.54, 5.4, 49]}, "conductivity_over_relaxation_time_by_axis_1e18_per_ohm_m_s": {"a": {"300 K": [0.052, 0.52, 5.1, 46], "600 K": [0.049, 0.49, 4.9, 44], "900 K": [0.054, 0.46, 4.6, 42]}, "c": {"300 K": [0.076, 0.76, 7.5, 69], "600 K": [0.073, 0.73, 7.3, 67], "900 K": [0.078, 0.7, 6.9, 64]}}, "undoped_seebeck_coefficient_microvolt_per_K": {"600 K": -166, "900 K": -125}, "undoped_seebeck_coefficient_with_scattering_by_density_of_states_microvolt_per_K": {"600 K": 477, "900 K": 343}, "undoped_seebeck_coefficient_by_axis_microvolt_per_K": {"a": {"600 K": -60, "900 K": -45}, "c": {"600 K": -348, "900 K": null}}, "undoped_conductivity_over_relaxation_time_1e18_per_ohm_m_s": {"600 K": 0.00076, "900 K": 0.029}, "undoped_conductivity_over_relaxation_time_by_axis_1e18_per_ohm_m_s": {"a": {"600 K": 0.00073, "900 K": 0.028}, "c": {"600 K": 0.00084, "900 K": 0.032}}, "undoped_carriers_of_each_sign_per_cm3": {"600 K": 7400000000000000.0, "900 K": 2.9e+17}, "fermi_level_above_the_conduction_band_bottom_eV": {"300 K": [-0.1, -0.04, 0.04, 0.22], "600 K": [-0.26, -0.14, -0.01, 0.2], "900 K": [-0.43, -0.26, -0.07, 0.18]}, "conductivity_mass_in_electron_masses": {"300 K": [0.47, 0.47, 0.48, 0.53], "600 K": [0.49, 0.49, 0.5, 0.55], "900 K": [0.52, 0.52, 0.53, 0.57]}, "seebeck_mass_in_electron_masses": {"300 K": [1.6, 1.6, 1.6, 1.6], "600 K": [1.6, 1.6, 1.6, 1.6], "900 K": [1.6, 1.6, 1.6, 1.6]}, "highest_power_factor_over_relaxation_time_1e10_W_per_m_K2_s": {"300 K": 17, "600 K": 47, "900 K": 81}, "doping_at_that_power_factor_per_cm3": {"300 K": 2e+20, "600 K": 5e+20, "900 K": 8e+20}, "seebeck_coefficient_at_that_power_factor_microvolt_per_K": {"300 K": -134, "600 K": -134, "900 K": -145}, "gap_of_these_bands_eV": 0.95}, "structure": {"cell": {"a": 2.904, "c": 10.768}, "sites": [["Zn", "2a", 0, 0, 0], ["W", "2c", "1/3", "2/3", 0.25], ["N", "4f", "1/3", "2/3", 0.6294]], "relaxed_in": "r²SCAN", "starting_structure": "a calculated one from the Open Quantum Materials Database"}, "ground_state": {"method": "r²SCAN", "program": "dft", "energy_above_hull_meV_per_atom": 35, "magnetic_order": "none"}, "notes_on_the_results": {"notes": ["The bands are r²SCAN's, corrected by a fit to HSE06's own levels at 48 k-points. Near the edges the fit misses a point that is left out of it by about 1 meV, on average.", "The bands have a gap of 0.95 eV, against a gap of 0.49 eV in r²SCAN with spin–orbit coupling.", "Within 0.3 eV of their bottom, the conduction bands have minima at a point near k = (0.15, 0.15, 0) (6 valleys). Here k is in the reciprocal axes of the conventional cell. Valleys with a barrier of under 15 meV between them count as one. Where two bands cross, the interpolation can make the crossing look like a valley.", "The sums count the calculated bands' states within 1.2 eV of the band edges, with BoltzTraP2's limit on the Fermi function's argument (fd._FD_XMAX) set to 60. For the second set, our script finds the mean squared velocity at each energy in bins of 0.005 meV, on up to eight randomly shifted k-meshes.", "BoltzTraP2 interpolated the bands from 399 k-points that symmetry leaves distinct, and misses further points near the edges by about 1 meV. The crystal's lattice planes lie up to 10.8 Å apart, so each k-point near a band edge was put on a line of 16 across the zone, at right angles to those planes. As a check, the sums were repeated with lines of half as many, and with a Fourier series that is smoother from one line to the next, each time with other random shifts. That changes the given tables of Seebeck coefficients and conductivities by 5% or less, with a coefficient's size taken as at least 86 μV/K and at most 500. Any that it changes by over 5%, or doesn't give, is null, as is an axis's coefficient wherever its conductivity is. So is any mass or power factor that rests on one, or itself changes by over 10%, or whose best doping isn't settled.", "The undoped crystal's own electrons and holes change the coefficient by 10 μV/K or more up to 10¹⁸ per cm³ at 900 K, and the second set's often at heavier doping and lower temperature too. Those values hang on the gap, and on giving electrons and holes the same relaxation time.", "The undoped values hang on the gap, and the coefficient above all on the assumption that electrons and holes have the same relaxation time. At 600 and 900 K the two sets disagree even in its sign, so the bands alone don't settle it. At 600 K they hold only for a perfect crystal, since a real one's defects can outnumber so few carriers. At 300 K so few carriers cross the gap that they aren't given.", "The remaining notes are on the crystal's structure and ground state.", "Another structure of this formula, one built by analogy with a form of ZnMoN₂, in space group P6_3mc, lies 24 meV per atom below the crystal.", "In r²SCAN, a gap as narrow as this crystal's is often half the real one, or less."]}, "run_times": {"this_property": ["r²SCAN+SOC single point with band energies, 2 runs (8 atoms, 300 k-points): 4 s (bands at 63 k-points) and 10 s (bands at 112 k-points) on 16 vCPUs.", "r²SCAN+SOC single point with band energies, 2 runs (8 atoms, 300 k-points): 10 s (bands at 21 k-points) and 11 s (bands at 16 k-points) on 4 vCPUs.", "Gaussian-process model of a hybrid's correction to the bands, 3 runs: 1 s each on 4 vCPUs (AMD EPYC), summing to 3 s.", "HSE06+SOC single point with band energies, 2 runs (8 atoms, 98 k-points, light settings): 32 s (bands at 18 k-points) and 65 s (bands at 14 k-points) on 16 vCPUs.", "r²SCAN+SOC single point with band energies, 2 runs (8 atoms, 300 k-points, bands at 126 k-points): 24 to 27 s each on 16 vCPUs (Intel Xeon).", "BoltzTraP2, band interpolation and Boltzmann transport, 3 runs (8 atoms, 4 bands): from 10 s (275 irreducible k-points) to 15 s (399 irreducible k-points) on 4 vCPUs (AMD EPYC), summing to 39 s.", "BoltzTraP2, band interpolation and search for valleys (8 atoms, 4 bands, 153 irreducible k-points): 4 s on 4 vCPUs (AMD EPYC).", "Together these used 48 vCPU-minutes."]}}